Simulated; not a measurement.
{"formula": "Mn2Ni5Sn", "space_group": "Pbam", "property": "relaxed structure and formation energy", "method": {"name": "r²SCAN", "program": "dft", "known_error": "On magnetic metals in our tests, it missed measured formation enthalpies by 0.08 eV per atom and volumes by 2% on average. Its competing phases and elements may have used any of our builds. Put on one zero, their energies agreed within 0.13 meV per atom in nine of ten, but about one magnetic run in fifty ended in another state."}, "notes": ["A learned potential took the relaxation's first steps, and DFT finished it. No distortion of lower symmetry was looked for, except any that an order of spins or orbitals brings, so the crystal may be unstable against one.", "The values with spin–orbit coupling rest on a further run, with no atom moved and the spins started along c. All the others leave it out.", "The hull is built from a list of measured and predicted phases of these elements, in the same method. Most of those were relaxed by a learned potential and then loosely by DFT, which in a few left the potential's cell as it was.", "In our tests the cohesive energies of 22 transition metals missed by 0.4 eV per atom on average, and a compound carries its elements' errors in proportion.", "The states at the Fermi level are averaged over about 0.1 eV.", "A label such as Ni1 counts that element's sites, in the structure's order.", "Our list of phases has no other structure of this formula, so none was compared.", "r²SCAN puts grey tin, the reference for Sn, about 0.1 eV per atom too far below white tin, the metal (against the real difference in Mehl et al., arXiv:2010.07168). So a metal's formation energy can be about 0.1 eV too high for each Sn atom, as our fit to measured intermetallics also finds, with a wide scatter. That changes its energy above the hull only where elemental Sn is a competing phase.", "r²SCAN can give a metal moments that are too large, or that the real one lacks, and can choose the wrong order."], "structure": {"cell": {"a": 5.163, "b": 10.245, "c": 3.769}, "sites": [["Mn", "4g", 0.2071, 0.1373, 0], ["Ni", "2b", 0, 0, 0.5], ["Ni", "4g", 0.2317, 0.376, 0], ["Ni", "4h", 0.0375, 0.7541, 0.5], ["Sn", "2d", 0, 0.5, 0.5]], "relaxed_in": "r²SCAN", "before_relaxation": {"source": "a guess, made by putting other elements into a known structure and scaling its cell", "space_group": "Pbam", "cell": {"a": 5.158, "b": 10.225, "c": 3.776}, "sites": [["Mn", "4g", 0.209, 0.1349, 0], ["Ni", "2b", 0, 0, 0.5], ["Ni", "4g", 0.2177, 0.3825, 0], ["Ni", "4h", 0.0407, 0.7489, 0.5], ["Sn", "2d", 0, 0.5, 0.5]]}}, "values": {"formation_energy_eV_per_atom": -0.192, "energy_above_hull_meV_per_atom": 42, "cohesive_energy_eV_per_atom": 4.32, "band_gap_eV": 0.0, "states_at_fermi_level_per_eV_per_atom": 0.37, "unenhanced_sommerfeld_coefficient_mJ_per_K2_per_mol_of_atoms": 0.86, "density_g_per_cm3": 8.69, "volume_Å3_per_atom": 12.46, "magnetic_order": "ferromagnetic", "kind_of_order_is_decided_in_this_method": true, "net_moment_μB_per_formula_unit": 10.32, "formation_energy_with_spin_orbit_eV_per_atom": -0.191, "band_gap_with_spin_orbit_eV": 0.0, "states_at_fermi_level_with_spin_orbit_per_eV_per_atom": 0.37, "dimensions_of_bonding": 3, "is_polar": false, "nearest_neighbours_Å": {"Mn–Ni": 2.45, "Ni–Ni": 2.53, "Ni–Sn": 2.57}, "neighbours": {"Mn": "10 Ni at 2.45 to 2.71 Å and 2 Sn at 2.80 Å [cuboctahedron]", "Ni1": "6 Ni (2 at 2.53 and 4 at 2.66 Å), 2 Sn at 2.58 Å and 4 Mn at 2.58 Å [cuboctahedron]", "Ni2": "4 Mn at 2.45 to 2.71 Å, 6 Ni (2 at 2.56, 2 at 2.66 and 2 at 2.69 Å) and 2 Sn at 2.57 Å [cuboctahedron]", "Ni3": "7 Ni at 2.53 to 2.69 Å, 4 Mn (2 at 2.53 and 2 at 2.59 Å) and 1 Sn at 2.61 Å [cuboctahedron]", "Sn": "8 Ni (4 at 2.57, 2 at 2.58 and 2 at 2.61 Å) and 4 Mn at 2.80 Å [cuboctahedron]"}, "shortest_distances_of_other_pairs_Å": {"Mn–Mn": 3.46, "Sn–Sn": 3.77}, "lowest_mixture_of_other_formulas": [{"formula": "MnNi3", "space_group": "Pm-3m", "share_of_atoms": 0.375, "formation_energy_eV_per_atom": -0.203, "structure_is_from": "the Materials Project"}, {"formula": "MnNi", "space_group": "Pm-3m", "share_of_atoms": 0.312, "formation_energy_eV_per_atom": -0.292, "structure_is_from": "the Materials Project"}, {"formula": "Ni3Sn2", "space_group": "Pnma", "share_of_atoms": 0.312, "formation_energy_eV_per_atom": -0.215, "structure_is_from": "the Materials Project"}], "energy_above_that_mixture_meV_per_atom": 42}, "notes_on_the_results": {"notes": ["The formation energy is relative to antiferromagnetic δ-Mn (lower in r²SCAN than its usual form), ferromagnetic fcc Ni and grey Sn."]}, "run_times": {"relaxation_and_ground_state": ["The learned potential PET-OMat, first guess at the structure, which DFT may not use (16 atoms): 8 s on 4 vCPUs (AMD EPYC).", "r²SCAN single point (16 atoms, 48 k-points, spin-polarised): 20 s on 4 vCPUs (Intel Xeon).", "r²SCAN single point, 19 runs (spin-polarised): from 14 s (16 atoms, 216 k-points, light settings) to 95 s (64 atoms, 60 k-points, light settings) on 16 vCPUs (Intel Xeon), summing to 14 min.", "r²SCAN relaxation, 2 runs (16 atoms, 180 k-points, spin-polarised): 39 s (4 steps) and 54 s (5 steps) on 16 vCPUs (Intel Xeon).", "r²SCAN single point with band energies (16 atoms, 440 k-points, bands at 219 k-points, spin-polarised): 81 s on 16 vCPUs (Intel Xeon).", "r²SCAN single point with density of states (16 atoms, 96 k-points, 768-point k-mesh for the density of states, spin-polarised): 29 s on 16 vCPUs (Intel Xeon).", "r²SCAN+SOC single point with density of states (16 atoms, 96 k-points, 768-point k-mesh for the density of states): 2.1 min on 16 vCPUs (Intel Xeon).", "Together these used 5.3 vCPU-hours."]}}